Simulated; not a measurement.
{"formula": "YMnCuSi2", "space_group": "I-4m2", "property": "magnetic ground state among collinear orders", "method": {"name": "r²SCAN", "program": "dft", "known_error": "On metals of V to Ni other than oxides and halides in our tests, it told rightly whether a magnet has a net moment or is an antiferromagnet in 82 of 96, made strong magnets' net moments 14% too large on average, and gave moments to 13 of 22 that have no magnetic order. Its competing phases and elements may have used any of our builds. Put on one zero, their energies agreed within 0.13 meV per atom in nine of ten, but about one magnetic run in fifty ended in another state."}, "notes": ["The moments are spins alone, and a site's is that within a sphere whose radius is about 0.4 of its atom's shortest bond.", "Moments that are too large can reverse the polarisation's sign, as they do in iron.", "In our tests r²SCAN made most magnetic metals' net moments too large, a few by over half. A weak moment can be several times too large, and even a large one may not be real."], "caution": "Some of these results are doubtful; see the notes after them.", "structure": {"cell": {"a": 3.986, "c": 10.235}, "sites": [["Y", "2a", 0, 0, 0], ["Mn", "2c", 0, 0.5, 0.25], ["Cu", "2d", 0, 0.5, 0.75], ["Si", "4e", 0, 0, 0.3838]], "relaxed_in": "r²SCAN", "starting_structure": "a calculated one from the Open Quantum Materials Database"}, "values": {"magnetic_order": "ferromagnetic", "kind_of_order_is_decided_in_this_method": true, "net_moment_μB_per_formula_unit": 3.52, "magnetisation_T": 0.5, "site_moments_μB": {"Y": 0.05, "Mn": 3.28, "Cu": 0.04, "Si": -0.05}, "spin_polarisation_at_fermi_level_percent": -38, "list_of_orders": [{"order": "parallel spins", "energy_meV_per_magnetic_atom": 0}, {"order": "spins opposed in all of the Mn–Mn pairs at 3.99 Å and half at 5.84 Å", "energy_meV_per_magnetic_atom": 27}, {"order": "spins opposed in half of the Mn–Mn pairs at 3.99 Å and 1/4 at 5.84 Å", "energy_meV_per_magnetic_atom": 48}, {"order": "spins opposed in half of the Mn–Mn pairs at 3.99 Å and half at 5.84 Å", "energy_meV_per_magnetic_atom": 124}]}, "ground_state": {"method": "r²SCAN", "program": "dft", "energy_above_hull_meV_per_atom": 22}, "notes_on_the_results": {"notes": ["By their coarse meshes of k-points, the list's energies can be several meV off.", "The polarisation is averaged over about 0.1 eV, and is negative since it favours the minority spin.", "This is the lowest state found from five collinear starts. The list's distances and energies, per Mn, are from rougher runs with fewer k-points, on the structure relaxed from parallel spins. With the two compared states relaxed and with the full k-points, the best other state lies 26 meV per Mn higher. The list leaves out further states, from +143 up."]}}